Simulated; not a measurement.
{"material": "amorphous Si₅₅Ca₃₇Ti₈ oxide", "nominal_atomic_percent": {"Ca": 14.07, "O": 61.98, "Si": 20.91, "Ti": 3.04}, "how_its_cells_were_made": "The learned potential PET-MAD-S 1.6 cooled 6 melts of about 100 atoms (starting temperature 3700 to 4000 K) at 82 to 89 K/ps, with its pressure corrected to DFT's, to 45% of their starting temperature, and then to 300 K in a few ps. VASP, in r²SCAN+rVV10 without spin, then relaxed each glass's atoms and volume at 0 K. Springs kept the hot anions from pairing. So fast a quench leaves more disorder than a real glass has, and the composition may really crystallise or unmix.", "cells": 6, "density": {"method": "The volume that VASP's r²SCAN+rVV10 gave after the learned potential's quench.", "known_error": "It was 4% from the measured density (root mean square) in 45 oxide glasses and dense films.", "g_per_cm3": 2.76}, "thermal_conductivity": {"method": "Calculated by the harmonic theory of Allen and Feldman, in r²SCAN+rVV10 without spin, by our plane-wave PAW DFT code. That relaxed each cell's atoms again at its volume, to 0.003 eV/Å, and found its force constants by perturbation theory, at 500 eV and Γ. They were interpolated to 4×4×4 wavevectors, with the long-ranged forces of the Born charges. A mode's diffusivity sums its couplings to the others by the heat flux, and we gave that sum's delta function a Gaussian's standard deviation of 1.3 meV, which is four spacings of the lower half of the modes. The modes have Bose–Einstein statistics, and the structure is frozen at every temperature. Anharmonicity, the long free paths of sound waves, any electrons' heat and a film's interfaces are left out.", "known_error": "It usually reads low, and it failed its check on films. For about 55 bulk oxide glasses at room temperature, it gave a median 0.8 of the measured value, and 0.65 to 1.1 for eight in ten. About a quarter of those were measured as diffusivities, which we multiplied by our own heat capacities. For 19 oxide and nitride films the median was 0.8 too, but that range was 0.5 to 1.6, and it predicted the changes between one laboratory's films no better than assuming none. In–Zn and In–Ga–Zn oxides read 0.45 to 0.75, and no oxide of Hf or Zr could be checked. Other temperatures are nearly unchecked, and the cold values can be much lower still, as Si₃N₄'s was at 100 K.", "numerical_tests": "In tests on three to fourteen oxide cells each, other k-points, a higher cutoff or HSE06 moved the value at 300 K by under 2%. Twice the atoms moved Al₂O₃'s by 2%, and SiO₂'s by −1 ± 8%. VASP's force constants, with our own sum, agreed within 3% in two cells.", "cautions": ["Some of these results are doubtful; see the notes after them."], "at_300_k_w_per_m_k": 0.812, "its_standard_error_over_the_cells": 0.02, "by_cell_at_300_k_w_per_m_k": {"1": 0.835, "2": 0.754, "3": 0.832, "4": 0.868, "5": 0.779, "6": 0.802}, "thermal_diffusivity_at_300_k_mm2_per_s": 0.405, "by_temperature_w_per_m_k": {"100 K": 0.441, "150 K": 0.595, "200 K": 0.694, "250 K": 0.762, "300 K": 0.812, "400 K": 0.877, "500 K": 0.918, "600 K": 0.944}, "notes_on_the_results": {"cautions": ["In cell 5, some interpolated modes away from Γ are imaginary, and are left out."]}}, "minimum_thermal_conductivity": {"method": "Cahill and Pohl's formula, for comparison, with the speeds of sound from Voigt's averages of VASP's r²SCAN+rVV10 elastic constants. For those a learned potential proposed how the ions follow a strain.", "known_error": "For about 75 oxides and nitrides, the value at 300 K was a median 1.0 times the measured one, and 0.7 to 1.6 for eight in ten. Such cells' Young's moduli average about a fifth under the measured ones, so the speeds are probably a tenth low.", "longitudinal_and_transverse_speeds_km_per_s": [5.67, 3.13], "at_300_k_w_per_m_k": 1.0, "at_high_temperature_w_per_m_k": 1.2}, "thermodynamics": {"method": "Our harmonic sums over the same r²SCAN+rVV10 modes of our DFT code, at constant volume.", "known_error": "They weren't checked against measurements. They leave out anharmonicity, expansion, the glass transition and the configurational entropy.", "heat_capacity_j_per_g_k": {"100 K": 0.286, "150 K": 0.438, "200 K": 0.557, "250 K": 0.651, "300 K": 0.726, "400 K": 0.834, "500 K": 0.904, "600 K": 0.951}, "vibrational_entropy_at_300_k_j_per_k_and_mole_of_atoms": 16.8, "zero_point_energy_mev_per_atom": 87.9}, "vibrations": {"method": "Our sums over the same harmonic r²SCAN+rVV10 modes and Allen–Feldman diffusivities of our DFT code, with the cells pooled. A participation ratio is 1 where all atoms share a mode's energy equally.", "known_error": "They weren't checked against measurements. In four cells of various glasses, VASP's wavenumbers agreed within about 5 cm⁻¹ (root mean square). So small a cell describes the lowest band poorly, and overstates a localised mode's participation ratio.", "columns": ["per cent of the modes", "their mean diffusivity in mm²/s", "per cent of the conductivity at 300 K", "their mean participation ratio at Γ", "per cent of the infrared intensity at Γ, by the Born charges of every cell"], "by_wavenumber_per_cm": {"0 to 100": [6.6, 0.807, 19.6, 0.39, 0.6], "100 to 200": [15.8, 0.567, 31.8, 0.41, 3.2], "200 to 300": [15.8, 0.427, 22.2, 0.41, 6.4], "300 to 400": [13.4, 0.289, 11.5, 0.43, 7.2], "400 to 500": [12.0, 0.255, 7.9, 0.41, 11.9], "500 to 600": [7.1, 0.191, 3.0, 0.32, 5.6], "600 to 700": [4.3, 0.138, 1.0, 0.23, 4.4], "700 to 800": [4.1, 0.111, 0.7, 0.17, 4.4], "800 to 900": [3.5, 0.091, 0.3, 0.11, 11.1], "900 to 1000": [7.2, 0.148, 0.9, 0.17, 21.4], "1000 to 1100": [7.5, 0.211, 1.0, 0.19, 17.7], "1100 to 1200": [2.6, 0.215, 0.3, 0.09, 5.8], "1200 to 1300": [0.1, 0.023, 0.0, 0.03, 0.2]}}, "dielectric_response": {"method": "Perturbation theory in r²SCAN+rVV10 by our DFT code, on a shifted 2×2×2 mesh, with the ions' part from the harmonic modes at Γ. One soft mode can dominate that part in a cell, so these are medians over every cell.", "known_error": "These weren't themselves checked against measurements. In 356 oxide cells both constants were a median 2% above those of a method in VASP, whose static constant erred by about 25% against measured oxides. That one was 1.6 to 1.8 times too high for five of nine films with much La or Zr, and only 0.4 to 0.6 of the four highest measured constants, those of Nb₂O₅, SrTa₂O₆, LaLuO₃ and a bismuth borate.", "electronic_dielectric_constant": 2.69, "static_dielectric_constant": 8.46, "mean_born_charges_e": {"Ca": 2.37, "O": -1.8, "Si": 3.16, "Ti": 3.88}}, "run_times": ["r²SCAN+rVV10 relaxation, perturbation theory with a field and Allen–Feldman sums in our DFT code, 6 runs (97 to 100 atoms): 454 to 558 s each on 16 vCPUs (AMD EPYC)."]}